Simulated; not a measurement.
{"material": "A free film of tetragonal (P4₂/nmc) ZrO2 with (101) faces, 5 layers of cations thick, at its crystal's own lattice, with 2 × (O replaced by 2 F) on each face of the cell", "series": ["A free film of tetragonal (P4₂/nmc) ZrO2 with (101) faces, 5 layers of cations thick, at its crystal's own lattice, with both faces ended alike. What changes is the ending.", "A free film of a compound in the phase tetragonal (P4₂/nmc) with (101) faces, 5 layers of cations thick, at its crystal's own lattice, with 2 × (O replaced by 2 F) on each face of the cell. What changes is the compound.", "A free film of ZrO2 with faces that come from the fluorite cube's {111}, 5 layers of cations thick, at its crystal's own lattice, with 2 × (O replaced by 2 F) on each face of the cell. What changes is the phase and its face.", "A free film of tetragonal (P4₂/nmc) ZrO2 with (101) faces, 5 layers of cations thick, at its crystal's own lattice, with n × (O replaced by 2 F) on each face of the cell. What changes is the number n."], "method": "Plane-wave PAW DFT in VASP 6.6.1, with static nuclei and a 600 eV cutoff, on a neutral periodic film of Zr20O36F8 with 14 Å of vacuum and a dipole correction. It was cut from the crystal's r²SCAN+rVV10 structure (indexed on a cell of 3.595, 3.595 and 5.204 Å at 90.0°, 90.0° and 90.0°), with a face of 7.189 × 7.275 Å at 60.4°. Energies are on a 1×2 k-mesh that is shifted off Γ. Levels are on a 2×2 one with Γ, which can miss a band's edge, and so are HSE06's energies, as differences from r²SCAN+rVV10's. One-shot HSE06 is HSE06's energy and levels on r²SCAN+rVV10's orbitals, without self-consistency. There is no vibrational energy, substrate or electrode. The learned potential PET-MAD, with an electrostatic term of ours, relaxed 519 arrangements of a face on 1 cut of the crystal, with the inside held, and then 37 whole films. It also relaxed 1 start made from the forms that like films take at another thickness or strain, in a smaller cell or in a like compound. With steps from PET-MAD, r²SCAN+rVV10 relaxed 1 structure. No larger cell was searched, and no other phase unless this film or a like one fell into it. Every atom was free, with no symmetry. The other functionals' values are single points on that structure and on its crystal's. By our own marks, a film keeps its phase if at most a twentieth of its middle layers' bonds break, as few are new, and as vectors they lie within 0.3 Å of the crystal's on average, and keep 40% of the differences between their lengths. A bond that moves by over 1.2 Å counts as broken.", "known_errors": ["We have no measured energy for this sort of ending.", "The crystals' ionisation energies in HSE06, one-shot or self-consistent, against 9 from photoemission on oxides and GaN: 7% off on average (our mark is 10%), and 3 are too large in size; the changes between them are 71% off (mark 50%), and 24 of 27 go the right way. This missed our marks.", "A search with twice the effort, from another seed, found a lower form, by over 0.02 J/m², in 3 of 34 films with an ending or moved ions that keep their phase. The largest gain was 0.09 J/m², or 8% of their mean surface energy.", "The records give the forms so found, but a film with no such start may have missed as much.", "In PBEsol, Quantum ESPRESSO's energies for each area differ from VASP's by 1.1% on average, in 82 of our bare films.", "On average over the 319 of our bare ZrO2 films that had both, one-shot HSE06 differs from self-consistent HSE06 by 0.2% in the energy for each area, +0.05 eV (+0.6%) in the ionisation energy and +0.12 eV (+2.4%) in the gap."], "thickness_at_the_crystal's_density_nm": 1.48, "r²SCAN+rVV10_phase": "Of the 64 bonds that its middle has as cut, it has broken 0, and it has made 0 new. As vectors they lie 0.07 Å from the crystal's, and have 111% of the differences between their lengths. The coordination there is 6.4. So it keeps its phase.", "energies": {"about": "The film's energy over that of its crystal and the gases, for the area of its two faces, so it's their mean. The cell takes up 8 HF and gives off 4 H2O, as free molecules at 0 K.", "surface_energy_J_per_m2": {"r²SCAN+rVV10": -0.137, "r²SCAN": -0.341, "PBEsol": -0.231, "LDA": -0.139, "one-shot HSE06": -0.31}, "the_compound's_usual_phase": "monoclinic (P2₁/c)", "the_film's_energy_over_that_phase's_crystal_and_the_gases_meV_per_cation": {"r²SCAN+rVV10": 22.1, "r²SCAN": -17.1, "PBEsol": 13.2, "LDA": 15.3, "one-shot HSE06": 8.8}, "its_own_crystal's_part_of_that_meV_per_cation": {"r²SCAN+rVV10": 60.9, "r²SCAN": 79.8, "PBEsol": 78.7, "LDA": 54.7, "one-shot HSE06": 96.6}, "coverage": "4.40 × (O replaced by 2 F) per nm²", "energy_of_the_change_from_the_bare_film_eV": {"for": "each (O replaced by 2 F)", "r²SCAN+rVV10": -2.267, "r²SCAN": -2.242, "PBEsol": -2.018, "LDA": -2.199, "one-shot HSE06": -2.085, "methods_agree_on_the_sign": "yes"}}, "r²SCAN+rVV10_stress": {"about": "The film's stress beyond its crystal's, as the mean of its two faces. It's positive where a face would shrink, and x is along the cell's first axis.", "surface_stress_N_per_m": {"xx": 1.41, "yy": 2.92, "xy": -0.02}}, "levels_eV": {"the_top's_vacuum_over_the_bottom's": {"r²SCAN+rVV10": 0.0, "r²SCAN": 0.0, "PBEsol": 0.0, "LDA": 0.0}, "about_the_edges": "Against the vacuum beside each face. The film's own edges are its last filled and first empty levels, wherever in the film they lie. The crystal's edges are those of the bulk, placed by the mean potential at the middle layers' cations, so they leave out surface states and confinement.", "the_film's_own_edges": {"r²SCAN+rVV10": {"top": {"ionisation_energy": 9.15, "electron_affinity": 4.36}, "bottom": {"ionisation_energy": 9.15, "electron_affinity": 4.36}, "gap": 4.79}, "one-shot HSE06": {"top": {"ionisation_energy": 9.89, "electron_affinity": 3.87}, "bottom": {"ionisation_energy": 9.89, "electron_affinity": 3.88}, "gap": 6.01}}, "the_crystal's_edges": {"r²SCAN+rVV10": {"top": {"ionisation_energy": 9.1, "electron_affinity": 4.51}, "bottom": {"ionisation_energy": 9.1, "electron_affinity": 4.52}, "gap": 4.59}, "one-shot HSE06": {"top": {"ionisation_energy": 9.82, "electron_affinity": 4.03}, "bottom": {"ionisation_energy": 9.82, "electron_affinity": 4.03}, "gap": 5.79}}, "change_in_the_crystal's_ionisation_energy_from_the_bare_film_as_the_faces'_mean": {"r²SCAN+rVV10": 1.52, "one-shot HSE06": 1.52, "methods_agree_on_the_sign": "yes"}}, "r²SCAN+rVV10_structure": {"about": "Coordinations are Hoppe's effective ones, with their weighted bond lengths. An anion's charge is Bader's, with its hydrogens'. A face's anions are those down to 1.2 Å under its outer layer of cations.", "space_group_within_0.05_A": "P2_1/m", "its_cut_leaves_two_like_faces": true, "the_crystal": {"coordination": 6.7, "bond_A": 2.156, "bader_charge_e": 2.69, "anions": ["8 O on 4 cations at 2.23 Å, -1.34 e"]}, "layers_of_cations_from_the_top": {"coordination": [5.4, 6.3, 6.4, 6.3, 5.4], "bond_A": [2.084, 2.143, 2.148, 2.143, 2.084], "bader_charge_e": [2.7, 2.68, 2.68, 2.68, 2.7]}, "spacings_between_them_A": [3.03, 2.988, 2.988, 3.03], "their_changes_from_the_crystal's_percent": [2.4, 1.0, 1.0, 2.4], "each_face's_anions_and_any_foreign_ones_inside": {"top": ["2 F on 1 cation at 1.89 Å, -0.66 e", "2 F on 3 cations at 2.34 Å, -0.78 e", "2 O on 3 cations at 2.12 Å, -1.29 e", "4 O on 4 cations at 2.26 Å, -1.35 e"], "bottom": ["2 F on 1 cation at 1.89 Å, -0.66 e", "2 F on 3 cations at 2.34 Å, -0.78 e", "2 O on 3 cations at 2.12 Å, -1.29 e", "4 O on 4 cations at 2.26 Å, -1.35 e"]}, "cell_A": [[7.189, 0.0, 0.0], [3.595, 6.325, 0.0], [0.0, 0.0, 30.1]], "fractional_positions": {"F": "0.2852 0.4274 0.7673; 0.7852 0.4274 0.7673; 0.9132 0.6715 0.7301; 0.4131 0.6715 0.7301; 0.5079 0.9814 0.2699; 0.0079 0.9814 0.2699; 0.1357 0.2256 0.2327; 0.6357 0.2256 0.2327", "O": "0.4603 0.0781 0.7156; 0.9603 0.0781 0.7156; 0.5905 0.3177 0.6812; 0.0905 0.3177 0.6812; 0.6352 0.7275 0.6696; 0.1352 0.7274 0.6696; 0.2642 0.9697 0.6292; 0.7641 0.9697 0.6292; 0.8024 0.3934 0.6170; 0.3024 0.3935 0.6170; 0.9360 0.6262 0.5801; 0.4360 0.6262 0.5801; 0.9751 0.0478 0.5693; 0.4751 0.0478 0.5693; 0.6064 0.2851 0.5298; 0.1064 0.2851 0.5298; 0.1439 0.7101 0.5191; 0.6439 0.7101 0.5190; 0.2776 0.9427 0.4809; 0.7776 0.9427 0.4809; 0.3151 0.3676 0.4702; 0.8151 0.3676 0.4702; 0.4464 0.6049 0.4307; 0.9464 0.6049 0.4307; 0.4856 0.0266 0.4199; 0.9856 0.0266 0.4199; 0.6192 0.2594 0.3830; 0.1192 0.2594 0.3830; 0.1572 0.6831 0.3708; 0.6572 0.6831 0.3708; 0.7858 0.9255 0.3304; 0.2858 0.9255 0.3304; 0.8313 0.3352 0.3188; 0.3313 0.3352 0.3188; 0.9616 0.5749 0.2844; 0.4615 0.5749 0.2844", "Zr": "0.2824 0.4339 0.7045; 0.7824 0.4338 0.7045; 0.2714 0.9561 0.6953; 0.7714 0.9561 0.6953; 0.6229 0.7524 0.6012; 0.1229 0.7524 0.6012; 0.6161 0.2662 0.5974; 0.1161 0.2662 0.5974; 0.9630 0.0717 0.5013; 0.4630 0.0717 0.5013; 0.9586 0.5809 0.4987; 0.4586 0.5809 0.4987; 0.8056 0.3867 0.4026; 0.3056 0.3867 0.4026; 0.2988 0.9004 0.3988; 0.7988 0.9004 0.3988; 0.1507 0.6968 0.3046; 0.6507 0.6968 0.3046; 0.1394 0.2190 0.2955; 0.6394 0.2190 0.2955"}}, "run_times": ["a crystal's r²SCAN+rVV10 relaxation in VASP, with steps from PET-MAD, 2 runs (12 atoms): 274 to 305 s each on 16 vCPUs (AMD EPYC).", "a search of the faces with the learned potential PET-MAD, 5 runs (60 to 64 atoms): 174 to 395 s each on 16 vCPUs (AMD EPYC, Intel Xeon).", "a film's r²SCAN+rVV10 relaxation in VASP, with steps from PET-MAD, 4 runs (60 to 64 atoms): 724 to 2,593 s each on 16 vCPUs (AMD EPYC, Intel Xeon).", "relaxations with the learned potential PET-MAD, 4 runs (60 to 64 atoms): 52 to 98 s each on 8 vCPUs (AMD EPYC, Intel Xeon).", "a film's single points in VASP, in r²SCAN+rVV10, r²SCAN, PBEsol and the LDA, with Bader's charges by critic2, 2 runs (60 to 64 atoms): 1,444 to 1,473 s each on 16 vCPUs (AMD EPYC).", "a film's one-shot HSE06 single point in VASP, after one in r²SCAN+rVV10, 2 runs (60 to 64 atoms): 1,284 to 3,041 s each on 16 vCPUs (AMD EPYC, Intel Xeon).", "a crystal's single points in VASP, in r²SCAN+rVV10, r²SCAN, PBEsol and the LDA, with Bader's charges by critic2 (12 atoms): 263 s on 8 vCPUs (AMD EPYC).", "a crystal's one-shot HSE06 single point in VASP, after one in r²SCAN+rVV10, 3 runs (12 atoms): 183 to 312 s each on 8 vCPUs (AMD EPYC).", "a crystal's single points in VASP, in r²SCAN+rVV10, r²SCAN, PBEsol and the LDA, with Bader's charges by critic2, 2 runs (12 atoms): 155 to 179 s each on 16 vCPUs (AMD EPYC).", "a molecule's r²SCAN+rVV10 relaxation in VASP, and its single points in the other functionals, 2 runs (2 to 3 atoms): 457 to 496 s each on 16 vCPUs (AMD EPYC)."]}